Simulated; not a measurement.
{"formula": "Au2Sb3", "space_group": "R-3m", "property": "Bader charges", "method": {"name": "r²SCAN, with Bader's analysis of the density", "program": "our DFT code", "known_error": "In our tests on over 100 crystals, our DFT code's and VASP's mean charges of an element differed by 0.01 e in the median, and by about 0.3 e at most, in perchlorates, where our DFT code's match a calculation with all the electrons."}, "notes": ["Sites are numbered by element in the order of the structure's list, and are given only where an element's atoms differ by 0.05 e or more.", "A Bader charge is not an oxidation state: in a salt it's usually smaller, and in an alloy it also counts how the atoms share the space.", "Our own script averages the atoms' charges, and gives any maximum of the density on a bond between two like atoms of a non-metal or metalloid to those atoms.", "Electrons between the atoms, as in an electride, count as an atom's unless the density has a maximum there.", "The values leave out spin–orbit coupling."], "structure": {"cell": {"a": 4.124, "c": 24.592}, "sites": [["Au", "6c", 0, 0, 0.3979], ["Sb", "3a", 0, 0, 0], ["Sb", "6c", 0, 0, 0.2058]], "relaxed_in": "r²SCAN", "starting_structure": "a calculated one from the Alexandria database"}, "values": {"mean_charges_e": {"Au": -0.56, "Sb": 0.37}, "charges_of_unlike_sites_e": {"Sb1": 0.54, "Sb2": 0.29}, "mean_basin_volumes_Å3": {"Au": 23.9, "Sb": 24.3}}, "ground_state": {"method": "r²SCAN", "program": "our DFT code", "energy_above_hull_meV_per_atom": 41, "magnetic_order": "none"}, "notes_on_the_results": {"notes": ["The remaining notes are on the crystal's structure and ground state.", "An estimate puts this formula's other structure higher. It rests on a stored DFT result in our DFT code's r²SCAN+rVV10, shifted by a fit to the scale of our DFT code's r²SCAN. Only the shift depends on a structure that a learned potential relaxed."]}, "run_times": {"this_property": ["Our DFT code, r²SCAN single point with Bader charges (5 atoms, 800 k-points): 15 s on 4 vCPUs (AMD EPYC)."]}}